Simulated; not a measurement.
{"formula": "Cs2CuCl4", "space_group": "Pnma", "property": "relaxed structure and ground state", "method": {"name": "r²SCAN+D3", "program": "dft", "in_general": "The crystal is relaxed with density functional theory in a plane-wave PAW code, using r²SCAN+D3, with spin. That is r²SCAN, a meta-GGA functional, with the D3(BJ) correction for dispersion forces. DFT starts from a learned potential's guess (PET-MAD or PET-OMat) where that lies near the starting structure, and from the starting structure too where the guess goes far. A few collinear magnetic orders are tried wherever a moment survives, and the relaxation keeps the starting symmetry unless such an order lowers it. All this is at 0 K, for perfectly ordered crystals, without zero-point energy, spin–orbit coupling or a Hubbard U. D3 adds an attraction between pairs of atoms, whose strength goes by their elements and their numbers of neighbours. It is used with Becke–Johnson damping and without its three-body term. D4 has one, but its pair terms differ too, since they depend on charges and have other fitted numbers. In the binding between layers, chains or molecules, that difference outweighed the triples in about half of 38 crystals that we compared. For some elements the pairs' strength can change abruptly with the number of neighbours, which put steps of up to 75 meV per atom in the energies of their measured crystals as we scaled the cells. Such steps turned up with Cr, Mn, Fe, Co, Ni, Ge, Mo, Tc, Ru, Pd, In, Sn, W, Re, Tl and Pb, though seldom with some of them."}, "structure": {"cell": {"a": 9.725, "b": 7.536, "c": 12.252}, "sites": [["Cs", "4c", 0.0095, 0.25, 0.1713], ["Cs", "4c", 0.133, 0.25, 0.6052], ["Cu", "4c", 0.2305, 0.25, 0.9187], ["Cl", "4c", 0.0041, 0.25, 0.8787], ["Cl", "4c", 0.3482, 0.25, 0.0762], ["Cl", "8d", 0.2081, 0.0159, 0.3572]], "relaxed_in": "r²SCAN+D3", "starting_structure": "a measured one from the Crystallography Open Database", "before_relaxation": {"space_group": "Pnma", "cell": {"a": 9.76, "b": 7.609, "c": 12.397}, "sites": [["Cs", "4c", 0.0056, 0.25, 0.1748], ["Cs", "4c", 0.134, 0.25, 0.6032], ["Cu", "4c", 0.2305, 0.25, 0.9181], ["Cl", "4c", 0.0054, 0.25, 0.8812], ["Cl", "4c", 0.343, 0.25, 0.0751], ["Cl", "8d", 0.2063, 0.0112, 0.3556]]}}, "values": {"volume_Å3_per_atom": 32.07, "density_g_per_cm3": 3.49, "formation_energy_eV_per_atom": -1.698, "band_gap_eV": 0.73, "least_direct_gap_eV": 0.73, "magnetic_order": "ferromagnetic", "net_spin_moment_μB_per_formula_unit": 1.0, "largest_atomic_spin_moment_μB": 0.58}, "measured": ["Measured at an unlisted temperature: a = 9.760 Å, b = 7.609 Å and c = 12.397 Å (McGinnety, Journal of the American Chemical Society 94, 8406, 1972; COD 4124510). The relaxed volume is 2.5% smaller. In the measured cell, the relaxed fractional coordinates put every atom within 0.06 Å of its measured place."], "notes_on_the_results": {"notes": ["Relaxed Cs₂CuCl₄: space group Pnma, 28 atoms in the primitive cell, 32.07 Å³ per atom, 3.49 g/cm³", "Neighbours: Cs1 has 9 Cl at 3.44 to 3.82 Å and 1 Cu at 3.77 Å. Cs2 has 11 Cl at 3.55 to 3.99 Å and 2 Cu at 3.93 and 3.96 Å. Cu has 4 Cl (2 at 2.22, 1 at 2.24 and 1 at 2.26 Å) [CuCl₄, with angles of 99, 101, 129 and 133°]. Cl1 has 1 Cu at 2.26 Å and 5 Cs at 3.58 to 3.82 Å. Cl2 has 1 Cu at 2.24 Å and 5 Cs at 3.47 to 3.79 Å. Cl3 has 1 Cu at 2.22 Å and 5 Cs at 3.44 to 3.99 Å.", "DFT ends in this structure both from the starting structure and from a learned potential's guess.", "Formation energy: −1.698 eV per atom, from bcc Cs (space group Im-3m), fcc Cu (space group Fm-3m) and Cl₂ molecules.", "Magnetism: undecided, since the lowest states are too close to rank with confidence. One has opposed spins and no net moment, and the results here are for another, which is ferromagnetic, with a net moment of 1.00 μB per formula unit (μ₀M = 0.052 T). The moments within atomic spheres, whose radii are about 0.4 of each atom's shortest bond and so grow with it, are Cu 0.58, Cl1 0.07, Cl2 0.08, Cl3 0.07 μB.", "No state is clearly lower than this one, of those found from ten collinear starts. On the structure relaxed from parallel spins, rougher runs with fewer k-points give the states these energies in meV per Cu, by the share of Cu–Cu pairs that are opposed: half at 6.19 Å and all at 6.38 Å, −0.7; half at 6.19 Å and half at 6.38 Å, −0.7; half at 6.19 Å and none at 6.38 Å, −0.6; all at 6.19 Å and none at 6.38 Å, −0.4; parallel, 0. With the full k-points, and relaxed only where that promised a gain, the best other state lies 0.7 meV per Cu lower. That is within these runs' error, and here parallel spins are shown. The gap depends on the order: in r²SCAN+D3 and on the same k-points, the other state, with opposed spins and no net moment, has a gap that is 0.20 eV wider. The list leaves out further states, from −0.4 up.", "Band gap (r²SCAN+D3): 0.73 eV, direct, at Γ. Both edges belong to the minority spin."]}, "run_times": {"this_calculation": ["The learned potential PET-MAD, first guess at the structure, which DFT may not use (28 atoms): 10 s on 4 vCPUs (AMD EPYC).", "r²SCAN+D3 single point, 3 runs (28 atoms): from 18 s (18 k-points, light settings) to 56 s (12 k-points, spin-polarised) on 4 vCPUs (AMD EPYC), summing to 2.2 min.", "r²SCAN+D3 single point, 16 runs (spin-polarised): from 9 s (28 atoms, 18 k-points, light settings) to 71 s (28 atoms, 48 k-points) on 16 vCPUs, summing to 6.7 min.", "r²SCAN+D3 relaxation, 2 runs (28 atoms, spin-polarised): 13 s (12 k-points, 3 steps) and 37 s (24 k-points, 6 steps) on 16 vCPUs (AMD EPYC).", "r²SCAN+D3 single point with band energies, 2 runs (28 atoms, 48 k-points, spin-polarised): 22 s (bands at 4 k-points) and 72 s (bands at 57 k-points) on 16 vCPUs (AMD EPYC).", "s-dftd3, D3 dispersion energies at several volumes (28 atoms): 1 s on 4 vCPUs (AMD EPYC).", "Together these used 2.6 vCPU-hours."]}}